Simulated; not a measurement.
{"material": "amorphous SiO₂/largely crystalline HfO₂ with an oxide layer of 50% Pr and 50% W", "family": "dipole layers between amorphous silica and largely crystalline hafnia", "design": {"dopant": "Pr", "codopant": "W", "share": 50}, "added_cations_1e14_per_cm2": {"Pr": 3.63, "W": 3.63}, "method": "Learned potentials made this structure. NEP89 quenched the two films, and PET-MAD relaxed them, and then, with every mass set to 25 u, melted the middle of the stack at 5000 K, held it at 3200 K for 4.5 ps, cooled it to 1400 K in 9 ps and then to 100 K, and relaxed it. r²SCAN in our DFT code at 500 eV (PAW, Γ point, dipole correction) then relaxed it for up to 12 steps, towards 0.12 eV/Å. Atoms tagged 0 stayed where the potentials put them, and those tagged 2 moved as one body. The undoped stacks' and crystalline oxides' values were calculated beforehand in our DFT code, with the same PAW files. A threshold shift is the vacuum step of a blank, which is the same stack with a layer of HfO₂, less this stack's. The learned potential is poor for open 4f shells, so it melted La in place of Pr, and only the DFT relaxation tells the two apart. There Pr is trivalent, with its 4f electrons held in the core, so their levels are left out of the gap.", "check_against_measurements": "This method missed its check: for six elements, differences between mean shifts were 0.32 V off, where 0.25 was allowed and predicting no change gives 0.44. That supports a large change's direction, and not its size. The other quantities are unchecked. No measured shift was compared for Pr. No measured shift was compared for W.", "limits": "There is no silicon channel, gate metal or fixed charge, and the layer was put at the interface by hand. The potentials have no explicit long-range electrostatics. PET-MAD's energies favour large dipoles more than r²SCAN's do, so it probably exaggerates differences between layers. The slab's free faces can set its gap. The melt's height is fixed by an assumed volume for each oxide, which the added thickness mostly repeats.", "note": "This is one small glass. Its step scatters from glass to glass by 0.6 to 1.2 V, depending on the layer, so only the mean of many is a prediction. A state's shares are as our DFT code divides it among the atoms, and another division would give other shares.", "caution": "Some of these results are doubtful; see the notes after them.", "zero_of_the_shifts": "The blank only adds HfO₂ to HfO₂, which should shift nothing, yet its vacuum step lies 0.26 ± 0.05 V from that of the stack with no layer, for an unknown cause. So the zero of these shifts is unsure by about that much, and those from the blank were mostly more negative than the measured ones.", "threshold_shift_of_all_cells_V": {"mean": -0.408, "standard_error": 0.081, "cells": 127, "mean_from_the_stack_with_no_layer": -0.145}, "r2SCAN": {"vacuum_step_hafnia_less_silica_eV": -0.501, "slab_gap_eV": 3.489, "highest_filled_state_shares": {"O": 0.95, "Si": 0.0, "Hf": 0.04, "W": 0.0, "Pr": 0.01}, "lowest_empty_state_shares": {"O": 0.36, "Si": 0.0, "Hf": 0.04, "W": 0.57, "Pr": 0.03}, "threshold_shift_V": -0.506, "largest_force_left_eV_per_angstrom": 0.072, "dopants": {"Pr": {"effective_coordination_number": 5.88, "oxygen_bond_angstrom": 2.418, "share_of_its_oxygens_on_Si": 0.3, "share_of_its_oxygens_on_Hf": 0.35}, "W": {"effective_coordination_number": 4.31, "oxygen_bond_angstrom": 1.819, "share_of_its_oxygens_on_Si": 0.0, "share_of_its_oxygens_on_Hf": 0.63}}, "Si_O_Si_bridges": 46, "oxygens_on_one_Si": 4, "O_O_bonds": 0}, "structure_from_the_learned_potentials": {"cell_angstrom": [10.5, 10.5, 30.0], "elements": "O Si O Si O O O O O O Si O Si O O O O Si O Si O O O Si O O Si O O O O Si Si Si O O Si O Si O O O O O O O Si Si Si O Si O Si Si O Si O O O O Si O Si Si O O O O O O Si O O Hf O O Hf Hf Hf Hf O Hf O O Hf O Hf Hf Hf Hf O Hf O O O Hf O O Hf Hf O O O O O O O O O O O Hf Hf O O O O O Hf O Hf Hf O Hf Hf O O O Hf O O O O O O O Hf O O O O O O O O W O W W W Pr O O O O O Pr O O O Pr Pr O O O O O O O O", "tags": "01110011101001001010010001100110000011100011000111010000011110111111101121121222211212222111122112211222212212121121222121121112222112111112121111111111111111111111111111", "positions_angstrom": [[3.092, 1.121, 7.58], [9.878, 7.629, 12.077], [5.232, 5.969, 9.861], [6.096, 8.985, 10.909], [2.183, 6.984, 5.788], [3.866, 6.94, 7.829], [1.814, 2.305, 9.485], [10.364, 7.573, 10.494], [3.471, 1.103, 11.26], [9.058, 6.115, 8.498], [3.173, 9.995, 10.838], [5.565, 9.463, 7.421], [1.804, 0.98, 8.545], [0.059, 5.023, 10.153], [3.583, 2.873, 5.766], [0.832, 9.074, 6.427], [9.256, 1.854, 10.226], [8.568, 6.41, 6.987], [2.129, 10.198, 9.569], [7.041, 9.083, 7.983], [3.903, 4.361, 8.063], [9.297, 6.076, 12.358], [1.005, 6.893, 8.1], [4.42, 4.039, 6.548], [9.868, 6.897, 6.098], [5.983, 7.561, 11.723], [8.079, 10.062, 12.925], [9.535, 0.22, 5.419], [8.294, 2.97, 8.048], [9.967, 3.418, 12.354], [4.651, 9.465, 10.365], [8.001, 0.454, 5.952], [0.483, 0.132, 6.154], [3.167, 1.306, 5.974], [6.786, 10.088, 5.214], [8.024, 4.979, 6.365], [2.626, 5.155, 11.513], [5.974, 4.775, 12.001], [6.609, 3.355, 11.501], [7.524, 7.674, 7.229], [7.779, 2.079, 5.773], [0.487, 0.898, 7.6], [7.054, 8.916, 9.598], [7.752, 10.063, 14.504], [7.997, 10.326, 7.481], [5.934, 3.531, 6.755], [3.774, 6.914, 6.185], [8.064, 2.818, 9.644], [2.257, 2.168, 11.038], [0.348, 7.881, 13.319], [7.532, 3.424, 6.697], [3.806, 6.066, 12.215], [3.947, 5.738, 8.936], [5.308, 9.598, 5.824], [4.627, 8.132, 5.473], [0.841, 7.464, 6.576], [4.285, 0.281, 5.407], [9.047, 0.829, 12.604], [6.629, 10.054, 12.062], [8.689, 8.709, 12.256], [9.89, 1.892, 11.736], [4.343, 5.45, 5.72], [10.438, 6.434, 9.297], [5.308, 6.118, 11.482], [6.488, 2.478, 10.039], [1.259, 5.39, 12.338], [2.88, 3.554, 11.585], [2.681, 5.663, 9.969], [10.26, 6.534, 18.552], [1.712, 0.873, 5.342], [10.252, 4.89, 11.758], [8.042, 4.001, 10.814], [3.88, 3.148, 22.78], [6.633, 8.521, 19.235], [1.918, 9.611, 15.894], [9.081, 8.394, 24.734], [8.357, 10.242, 16.484], [10.378, 3.143, 24.362], [2.466, 8.396, 23.261], [5.13, 3.144, 24.364], [6.601, 10.144, 22.972], [6.937, 1.457, 19.28], [5.07, 1.643, 15.425], [9.13, 6.643, 22.776], [9.489, 10.152, 20.469], [9.08, 1.396, 24.734], [10.377, 6.643, 24.362], [10.379, 10.142, 24.363], [7.714, 1.394, 23.258], [4.122, 5.544, 17.6], [2.623, 8.423, 21.181], [3.87, 3.323, 20.629], [0.283, 3.014, 18.916], [9.13, 10.142, 22.777], [3.832, 8.396, 24.738], [6.785, 4.718, 19.527], [6.95, 7.089, 15.246], [3.831, 4.9, 24.738], [2.465, 4.897, 23.262], [3.57, 6.718, 20.615], [9.354, 8.642, 16.618], [1.022, 4.894, 24.784], [3.831, 1.397, 24.737], [9.081, 4.895, 24.735], [1.352, 6.646, 22.973], [8.156, 3.223, 19.18], [9.131, 3.144, 22.776], [6.274, 8.393, 24.782], [0.147, 10.473, 18.764], [6.603, 3.143, 22.973], [4.214, 4.018, 16.212], [5.129, 10.143, 24.363], [1.625, 1.368, 19.28], [7.898, 8.522, 20.977], [6.273, 1.393, 24.785], [2.963, 6.937, 18.751], [1.352, 3.144, 22.975], [1.352, 10.146, 22.974], [7.716, 4.894, 23.259], [8.075, 1.34, 21.021], [2.464, 1.395, 23.263], [9.248, 6.734, 20.539], [10.409, 8.355, 20.426], [7.714, 8.394, 23.259], [3.896, 9.958, 20.63], [2.691, 4.922, 21.179], [6.9, 1.781, 17.261], [3.88, 10.145, 22.779], [5.128, 6.643, 24.362], [6.601, 6.643, 22.972], [3.881, 6.646, 22.778], [5.492, 7.239, 17.854], [6.863, 3.802, 15.059], [1.023, 8.394, 24.786], [2.958, 1.368, 21.089], [2.763, 10.166, 19.046], [9.501, 3.08, 20.684], [4.787, 5.223, 19.751], [0.173, 1.387, 20.865], [1.023, 1.393, 24.786], [7.94, 4.876, 21.203], [6.273, 4.892, 24.784], [7.624, 6.623, 19.266], [5.624, 10.457, 19.676], [5.775, 2.881, 20.162], [1.334, 0.786, 15.683], [6.09, 4.477, 17.655], [0.345, 4.768, 18.246], [5.829, 3.1, 16.217], [5.636, 7.925, 16.017], [2.511, 7.817, 14.223], [10.343, 4.938, 20.322], [6.559, 9.248, 17.033], [5.086, 8.126, 20.463], [6.274, 2.307, 12.638], [1.833, 1.639, 17.121], [9.593, 6.659, 15.389], [4.809, 9.013, 14.81], [2.832, 9.262, 12.206], [1.134, 7.04, 15.876], [1.156, 8.43, 18.085], [4.76, 0.756, 13.465], [4.128, 6.752, 15.906], [9.868, 4.604, 16.788], [10.005, 0.808, 15.697], [1.998, 4.917, 17.686], [3.034, 2.848, 19.011], [0.96, 1.506, 11.75], [8.087, 10.185, 18.834], [2.22, 1.396, 14.29]]}, "structure_after_r2SCAN": {"cell_angstrom": [10.5, 10.5, 30.0], "elements": "O Si O Si O O O O O O Si O Si O O O O Si O Si O O O Si O O Si O O O O Si Si Si O O Si O Si O O O O O O O Si Si Si O Si O Si Si O Si O O O O Si O Si Si O O O O O O Si O O Hf O O Hf Hf Hf Hf O Hf O O Hf O Hf Hf Hf Hf O Hf O O O Hf O O Hf Hf O O O O O O O O O O O Hf Hf O O O O O Hf O Hf Hf O Hf Hf O O O Hf O O O O O O O Hf O O O O O O O O W O W W W Pr O O O O O Pr O O O Pr Pr O O O O O O O O", "tags": "01110011101001001010010001100110000011100011000111010000011110111111101121121222211212222111122112211222212212121121222121121112222112111112121111111111111111111111111111", "positions_angstrom": [[3.092, 1.121, 7.58], [9.981, 7.681, 12.025], [5.248, 5.961, 9.844], [6.137, 9.004, 10.867], [2.183, 6.984, 5.788], [3.866, 6.94, 7.829], [1.838, 2.345, 9.424], [10.403, 7.613, 10.431], [3.611, 1.204, 11.084], [9.058, 6.115, 8.498], [3.279, 10.094, 10.758], [5.565, 9.463, 7.421], [1.804, 0.98, 8.545], [0.096, 5.046, 10.148], [3.583, 2.873, 5.766], [0.832, 9.074, 6.427], [9.372, 1.976, 10.139], [8.568, 6.41, 6.987], [2.152, 10.212, 9.558], [7.041, 9.083, 7.983], [3.903, 4.361, 8.063], [9.386, 6.146, 12.346], [1.005, 6.893, 8.1], [4.42, 4.039, 6.548], [9.868, 6.897, 6.098], [6.003, 7.598, 11.695], [8.171, 10.135, 12.778], [9.535, 0.22, 5.419], [8.294, 2.97, 8.048], [10.035, 3.449, 12.326], [4.71, 9.475, 10.268], [8.001, 0.454, 5.952], [0.483, 0.132, 6.154], [3.167, 1.306, 5.974], [6.786, 10.088, 5.214], [8.024, 4.979, 6.365], [2.663, 5.206, 11.492], [5.989, 4.808, 11.995], [6.688, 3.432, 11.474], [7.524, 7.674, 7.229], [7.779, 2.079, 5.773], [0.487, 0.898, 7.6], [7.111, 8.887, 9.579], [7.904, 10.268, 14.346], [7.997, 10.326, 7.481], [5.934, 3.531, 6.755], [3.774, 6.914, 6.185], [8.12, 2.891, 9.639], [2.358, 2.239, 10.956], [0.55, 7.943, 13.18], [7.532, 3.424, 6.697], [3.836, 6.142, 12.185], [3.947, 5.738, 8.936], [5.308, 9.598, 5.824], [4.627, 8.132, 5.473], [0.841, 7.464, 6.576], [4.285, 0.281, 5.407], [9.156, 0.851, 12.408], [6.704, 10.1, 11.953], [8.782, 8.743, 12.216], [10.003, 1.962, 11.645], [4.343, 5.45, 5.72], [10.445, 6.439, 9.285], [5.343, 6.15, 11.458], [6.543, 2.574, 10.009], [1.314, 5.391, 12.33], [2.991, 3.625, 11.481], [2.683, 5.741, 9.958], [10.766, 6.863, 18.06], [1.712, 0.873, 5.342], [10.3, 4.931, 11.759], [8.108, 4.088, 10.8], [4.531, 3.521, 22.298], [7.198, 8.859, 18.809], [2.298, 9.974, 15.439], [9.731, 8.767, 24.252], [8.758, 10.675, 16.178], [11.028, 3.516, 23.881], [3.117, 8.769, 22.78], [5.78, 3.517, 23.882], [7.252, 10.517, 22.49], [7.516, 1.82, 18.878], [5.447, 1.808, 15.286], [9.78, 7.016, 22.295], [10.098, 10.525, 20.006], [9.731, 1.769, 24.252], [11.028, 7.016, 23.88], [11.029, 10.516, 23.881], [8.365, 1.767, 22.777], [4.642, 5.786, 17.168], [3.212, 8.787, 20.7], [4.473, 3.69, 20.155], [0.865, 3.366, 18.463], [9.78, 10.516, 22.295], [4.482, 8.77, 24.256], [7.377, 5.075, 19.045], [7.43, 7.449, 14.861], [4.482, 5.273, 24.257], [3.116, 5.27, 22.781], [4.138, 7.074, 20.134], [9.796, 9.073, 16.339], [1.672, 5.267, 24.303], [4.482, 1.77, 24.255], [9.731, 5.268, 24.253], [2.003, 7.019, 22.492], [8.75, 3.587, 18.713], [9.782, 3.517, 22.294], [6.925, 8.766, 24.301], [0.71, 10.88, 18.313], [7.253, 3.516, 22.492], [4.751, 4.324, 15.717], [5.779, 10.516, 23.882], [2.225, 1.734, 18.815], [8.504, 8.867, 20.516], [6.924, 1.766, 24.303], [3.482, 7.229, 18.294], [2.002, 3.517, 22.493], [2.003, 10.519, 22.492], [8.366, 5.267, 22.777], [8.702, 1.718, 20.565], [3.115, 1.768, 22.781], [9.831, 7.088, 20.052], [10.996, 8.713, 19.918], [8.365, 8.767, 22.778], [4.474, 10.324, 20.153], [3.287, 5.274, 20.703], [7.515, 2.027, 16.844], [4.531, 10.518, 22.297], [5.779, 7.016, 23.881], [7.252, 7.016, 22.49], [4.531, 7.02, 22.297], [6.03, 7.48, 17.428], [7.328, 3.872, 14.569], [1.673, 8.767, 24.305], [3.565, 1.741, 20.604], [3.342, 10.528, 18.559], [10.108, 3.445, 20.213], [5.388, 5.58, 19.311], [0.793, 1.759, 20.418], [1.673, 1.766, 24.305], [8.558, 5.256, 20.71], [6.924, 5.266, 24.303], [8.201, 6.982, 18.779], [6.213, 10.836, 19.287], [6.385, 3.261, 19.743], [1.702, 1.144, 15.264], [6.613, 4.688, 17.218], [0.908, 5.106, 17.781], [6.3, 3.316, 15.808], [6.108, 8.254, 15.661], [2.881, 7.959, 14.008], [10.965, 5.303, 19.841], [6.968, 9.569, 16.732], [5.645, 8.486, 19.975], [6.436, 2.331, 12.564], [2.284, 1.994, 16.666], [9.966, 7.051, 15.278], [5.108, 9.284, 14.516], [2.993, 9.476, 12.185], [1.606, 7.39, 15.717], [1.698, 8.788, 17.682], [4.87, 0.894, 13.343], [4.643, 7.01, 15.512], [10.398, 4.895, 16.346], [10.375, 1.182, 15.258], [2.553, 5.191, 17.191], [3.664, 3.214, 18.511], [1.071, 1.569, 11.681], [8.641, 10.553, 18.42], [2.604, 1.792, 13.888]]}, "notes_on_the_results": {"known_limit": "Where our DFT code holds a lanthanide's 4f shell in the core, it uses pslibrary's PAW files with an added f projector. That projector was set by agreement with VASP, so a repeat in VASP isn't wholly independent. "}, "run_times": ["melt and quench of 2 cells with the learned potential PET-MAD, 64 runs (170 atoms): 2,576 to 5,684 s each on 4 vCPUs (AMD EPYC, Intel Xeon).", "r²SCAN relaxation in our DFT code, 128 runs (170 atoms): 158 to 1,750 s each on 16 vCPUs (AMD EPYC, Intel Xeon).", "HSE06 single point in our DFT code, 4 runs (170 atoms): 580 to 999 s each on 16 vCPUs (AMD EPYC, Intel Xeon)."]}